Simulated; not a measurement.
{"formula": "C6H6BrN5", "space_group": "P2_1", "property": "electric field gradients and quadrupole couplings", "method": {"name": "r²SCAN+rVV10", "program": "dft", "known_error": "In our tests on 74 crystals, 83 quadrupole couplings of various elements lay typically 10% from the measured ones, and within 25% four times in five, though small ones can be far off."}, "notes": ["The gradients are for atoms at rest. Vzz is the tensor's principal value of largest size. A coupling is the size of eQVzz/h, for the isotope's tabulated quadrupole moment Q (Stone, IAEA, INDC(NDS)-0833, 2021). A site's number counts its element's sites in the structure's order.", "Our tests had no ²H, and no ¹⁴N in a molecule. Where water or a CH₃, NH₃ or NH₄ group turns, a measured coupling is an average, and can be far smaller.", "The remaining notes are on the crystal's structure and ground state.", "In a crystal of molecules, the gap in r²SCAN+rVV10 was typically 35 to 45% narrower than by G₀W₀ in our tests."], "caution": "Some of these results are doubtful; see the notes after them.", "values": {"sites": {"C1": {"Vzz_1e21_V_per_m2": 2.87, "asymmetry": 0.21}, "C2": {"Vzz_1e21_V_per_m2": -3.53, "asymmetry": 0.85}, "C3": {"Vzz_1e21_V_per_m2": -1.92, "asymmetry": 0.26}, "C4": {"Vzz_1e21_V_per_m2": 3.36, "asymmetry": 0.49}, "C5": {"Vzz_1e21_V_per_m2": 3.18, "asymmetry": 0.33}, "C6": {"Vzz_1e21_V_per_m2": -3.61, "asymmetry": 0.8}, "H1": {"Vzz_1e21_V_per_m2": 2.71, "asymmetry": 0.07, "isotope": "2H", "quadrupole_coupling_size_MHz": 0.187, "highest_NQR_line_MHz": 0.144}, "H2": {"Vzz_1e21_V_per_m2": 2.74, "asymmetry": 0.07, "isotope": "2H", "quadrupole_coupling_size_MHz": 0.189, "highest_NQR_line_MHz": 0.145}, "H3": {"Vzz_1e21_V_per_m2": 2.41, "asymmetry": 0.18, "isotope": "2H", "quadrupole_coupling_size_MHz": 0.167, "highest_NQR_line_MHz": 0.133}, "H4": {"Vzz_1e21_V_per_m2": 2.35, "asymmetry": 0.18, "isotope": "2H", "quadrupole_coupling_size_MHz": 0.162, "highest_NQR_line_MHz": 0.129}, "H5": {"Vzz_1e21_V_per_m2": 2.77, "asymmetry": 0.05, "isotope": "2H", "quadrupole_coupling_size_MHz": 0.192, "highest_NQR_line_MHz": 0.146}, "H6": {"Vzz_1e21_V_per_m2": 2.63, "asymmetry": 0.07, "isotope": "2H", "quadrupole_coupling_size_MHz": 0.182, "highest_NQR_line_MHz": 0.139}, "N1": {"Vzz_1e21_V_per_m2": -9.12, "asymmetry": 0.59, "isotope": "14N", "quadrupole_coupling_size_MHz": 4.51, "highest_NQR_line_MHz": 4.05}, "N2": {"Vzz_1e21_V_per_m2": 4.67, "asymmetry": 0.66, "isotope": "14N", "quadrupole_coupling_size_MHz": 2.31, "highest_NQR_line_MHz": 2.11}, "N3": {"Vzz_1e21_V_per_m2": -9.65, "asymmetry": 0.38, "isotope": "14N", "quadrupole_coupling_size_MHz": 4.77, "highest_NQR_line_MHz": 4.03}, "N4": {"Vzz_1e21_V_per_m2": -9.22, "asymmetry": 0.29, "isotope": "14N", "quadrupole_coupling_size_MHz": 4.56, "highest_NQR_line_MHz": 3.75}, "N5": {"Vzz_1e21_V_per_m2": 1.99, "asymmetry": 0.22, "isotope": "14N", "quadrupole_coupling_size_MHz": 0.983, "highest_NQR_line_MHz": 0.791}, "Br": {"Vzz_1e21_V_per_m2": -7.4, "asymmetry": 0.23, "Vzz_axis": "at 88° to the line to its nearest atom, an H", "isotope": "79Br", "quadrupole_coupling_size_MHz": 55.2, "highest_NQR_line_MHz": 27.8}}}, "structure": {"cell": {"a": 4.734, "b": 7.715, "c": 10.923, "beta": 90.15}, "sites": [["C", "2a", 0.0052, 0, 0.1911], ["C", "2a", 0.0761, 0.1618, 0.1476], ["C", "2a", 0.0927, 0.7643, 0.3422], ["C", "2a", 0.1494, 0.9353, 0.2931], ["C", "2a", 0.3581, 0.0361, 0.3493], ["C", "2a", 0.4181, 0.1973, 0.3026], ["H", "2a", 0.0245, 0.7193, 0.9317], ["H", "2a", 0.1572, 0.4266, 0.8563], ["H", "2a", 0.2579, 0.1609, 0.7656], ["H", "2a", 0.3314, 0.3751, 0.1668], ["H", "2a", 0.4718, 0.9889, 0.4285], ["H", "2a", 0.4247, 0.7834, 0.6584], ["N", "2a", 0.0862, 0.0082, 0.6314], ["N", "2a", 0.1097, 0.1546, 0.6947], ["N", "2a", 0.1255, 0.5291, 0.4434], ["N", "2a", 0.2406, 0.6866, 0.4299], ["N", "2a", 0.2774, 0.2544, 0.2038], ["Br", "2a", 0.4523, 0.6202, 0.0858]], "relaxed_in": "r²SCAN+rVV10", "starting_structure": "a measured one from the Crystallography Open Database"}, "ground_state": {"method": "r²SCAN+rVV10", "program": "dft", "energy_above_hull_meV_per_atom": 274, "magnetic_order": "none"}, "notes_on_the_results": {"notes": ["By Löwdin's projections, Br's p orbital along the axis of Vzz holds 1.96 electrons, and the two across it 1.86 each on average. These counts move charge from anions to cations, so they compare only between sites with like neighbours, and to about 0.03 electron. In our tests an imbalance of under 0.2 electron followed the gradient poorly.", "Where the asymmetry is near 1, Vzz's sign and axis say little."]}, "run_times": {"this_property": ["r²SCAN+rVV10 single point with electric field gradients (36 atoms, 96 k-points): 10 s on 16 vCPUs (AMD EPYC).", "r²SCAN+rVV10 single point (36 atoms, 96 k-points): 23 s on 16 vCPUs (AMD EPYC).", "Together these used 8.8 vCPU-minutes."]}}